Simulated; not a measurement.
{"subject": "Diffusion of one W adatom on Ag(111) under 3% of biaxial tension", "series": ["Adatoms on Ag(111) under 3% of biaxial tension, in which the adatom changes", "W adatoms on Ag(111), under strain, in which the biaxial strain changes"], "substrate": "The cell has Ag₆₄ and one adatom, in 11.88 × 11.88 Å at 60°, and is 22.6 Å high. It was cut from the fcc crystal (a = 4.077 Å in r²SCAN+rVV10), with close-packed rows along x, and its lowest 32 atoms are held. The clean slab was relaxed in each semilocal method, also from one random shake, which found nothing lower by over 0.02 eV. No other reconstruction was tried, whatever the real face does.", "method": {"r²SCAN+rVV10": "Plane-wave PAW in the DFT code, with a cutoff of 450 eV (the middle of a smooth one), 3 × 3 k-points centred on Γ, Gaussian smearing of 0.15 eV extrapolated to zero, and a dipole correction. Spin is collinear, with a free moment. Each site and saddle is converged to 0.03 eV/Å on DFT's own forces, and each saddle's DFT curvature along its path is negative or nearly zero, unless a doubt says otherwise. Forces had an SCF tolerance of 1e-6 eV an atom, which is looser than the default. Each energy had the default, and the program's search for lower electronic states.", "PBEsol": "Converged in the same way at its own lattice constant (-0.6%), with a cutoff of 420 eV. Its points began at r²SCAN+rVV10's, and it had no search of its own for other sites or paths.", "RPBE": "Converged in the same way at its own lattice constant (+3.3%), with a cutoff of 420 eV. Its points began at r²SCAN+rVV10's, and it had no search of its own for other sites or paths.", "search": "The learned potential PET-MAD-S v1.6.0 and then PET-OMat-S v1.0.0, corrected to this case's 19 r²SCAN+rVV10 points, proposed the structures. From 6 unlike places it found 2 sites and traced 1 path between sites, and 4 exchanges with one surface atom, of which DFT followed the lowest if it came within about 0.6 eV of the hops. Every energy here is DFT's, but which sites a saddle joins, and the stability of each point in other directions, rest on that corrected potential. An exchange that DFT didn't follow can still end far below the adatom's lowest site.", "left_out": "The energies have no zero-point or thermal part, and no spin–orbit coupling. The cell is neutral, and the surface has no defects but those named."}, "known_errors": ["No measurement on a strained, capped, alloyed or partly covered metal was compared. Against 87 measured barriers on flat faces, mostly of metals, r²SCAN+rVV10's median error is 26% (0.08 eV), more often too high than too low, which misses our mark of 20%. Between cases that share an adatom or a substrate and differ by over 0.1 eV, it has the right order in 169 of 186 pairs, with a mean error of 47% of the mean difference. The measurements have errors too, and those of different laboratories sometimes differ severalfold. On the 67 that all three have, the median errors are 25% in r²SCAN+rVV10, 26% in PBEsol and 19% in RPBE.", "Against 26 measured adsorption energies of metal atoms, nearly all on metals, r²SCAN+rVV10's median error is 26% (0.53 eV; always guessing the measured median gives 15%), and it binds too strongly in 21. That misses our mark of 10%.", "A harder search from other starts, begun on another potential, was made for 24 random cases of this sort. It changed none of 31 barriers by over 0.03 eV, and 2 more had a value in only one of the searches. Rearranged structures are only met by chance, and it met one over 0.1 eV below the usual search's lowest in 1 of those cases. In one its lowest site was 1.6 eV (20%) higher.", "In 15 random cases on flat metals, two more layers with a finer k-mesh and more vacuum changed barriers by a mean of 0.01 eV (2% of their mean size) and at most 0.03 eV, and adsorption energies by a mean of 0.04 eV (1% or less of their mean size) and at most 0.14 eV. In 1 case the larger cell gave no barrier. In one more the two cells' lowest sites were unlike structures, 2.8 eV apart.", "In 11 random cases on flat metals, a wider cell changed barriers by a mean of 0.01 eV (3% of their mean size) and at most 0.07 eV, and adsorption energies by a mean of 0.04 eV (1% of their mean size) and at most 0.11 eV. In one more the two cells' lowest sites were unlike structures, 1.1 eV apart."], "meanings": "An adsorption energy is from the clean slab and the free atom, and is negative where the atom binds. A barrier for hopping is the highest saddle on the lowest route that was found from the adatom's lowest site to a copy of it, less that site's energy. A structure counts as rearranged, and not as a site, if an atom of the slab has left its place, or if the adatom lies over 2 Å below where it would touch the slab from above (by covalent radii).", "energies_eV": {"barrier for hopping, in the easiest direction": {"r²SCAN+rVV10": 0.029, "PBEsol": 0.022, "RPBE": 0.018}, "adsorption energy": {"r²SCAN+rVV10": -2.395, "PBEsol": -2.765, "RPBE": -1.915}}, "agreement_between_methods": ["The barrier for hopping spans 0.011 eV among these 3 methods, or 48% of their mean size.", "The adsorption energy spans 0.850 eV among these 3 methods, or 36% of their mean size.", "They agree on the sign of each energy that more than one of them gives."], "rates_per_second": {"about": "At 25, 100, 250 and 400 °C, for crossing one copy of that saddle from the site that its barrier counts from, by transition-state theory with no tunnelling or recrossing. Every method takes r²SCAN+rVV10's prefactors, which treat the adatom alone, on a held slab, as a quantum harmonic oscillator. The prefactors haven't been checked against measurements, and an error of 0.1 eV in a barrier changes a rate 49-fold at 25 °C and 5.6-fold at 400 °C.", "hopping, in the easiest direction": {"prefactor": "1.1e12, 1.1e12, 1.1e12, 1.1e12 (from vibrations of 1.5, 1.6 and 2.8 THz at the site, and 2.1 and 2.8 THz across the saddle)", "note": "The barrier is under 3 kT from 25 °C in r²SCAN+rVV10, PBEsol and RPBE. The motion is then no longer by separate hops, and the rate is only a scale.", "r²SCAN+rVV10": "3.6e11, 4.5e11, 5.8e11, 6.7e11", "PBEsol": "4.7e11, 5.6e11, 6.8e11, 7.5e11", "RPBE": "5.5e11, 6.3e11, 7.4e11, 8.1e11", "fastest_over_slowest": "1.5, 1.4, 1.3, 1.2"}}, "routes_in_r²SCAN+rVV10": {"barrier for hopping, in the easiest direction": "Routes of this height span the whole plane. On the corrected potential one of them has 2 moves, of 1.7 and 1.7 Å, and advances by (1.5, -2.6) Å."}, "sites_and_saddles_in_r²SCAN+rVV10": {"lowest site": {"place": "an fcc hollow (above no atom of the second layer)", "nearest_neighbours_A": "1 Ag at 2.74, 2 Ag at 2.75", "height_over_the_clean_slab's_outermost_atom_A": 2.06, "most_displaced_atom_of_the_slab": "Ag, by 0.10 Å", "adatom's_Bader_charge_e": 0.23, "adatom's_Hirshfeld_moment_muB": 4.33, "cell's_moment_muB": 5.03, "change_in_the_work_function_eV": -0.21, "atoms_around_the_adatom_A": "W 0.00 0.00 0.00; Ag 1.55 -0.92 -2.07; Ag -0.02 1.80 -2.07; Ag -1.58 -0.91 -2.06; Ag 2.93 1.69 -2.03; Ag -0.02 -3.41 -2.03; Ag -2.97 1.69 -2.03"}, "saddle of the hop": {"energy_over_the_lowest_site_eV": 0.029, "place": "a bridge", "nearest_neighbours_A": "2 Ag at 2.69, 1 Ag at 3.00, 1 Ag at 3.19", "height_over_the_clean_slab's_outermost_atom_A": 2.0, "most_displaced_atom_of_the_slab": "Ag, by 0.23 Å", "adatom's_Bader_charge_e": 0.24, "adatom's_Hirshfeld_moment_muB": 4.28, "cell's_moment_muB": 5.03, "change_in_the_work_function_eV": -0.18, "adatom's_rough_share_of_the_motion_along_the_path": 0.86, "atoms_around_the_adatom_A": "W 0.00 0.00 0.00; Ag 0.98 1.40 -2.07; Ag -0.72 -1.55 -2.08; Ag -2.01 1.16 -1.89; Ag 2.22 -1.28 -1.90; Ag -0.60 0.35 -4.27; Ag -0.63 3.82 -1.99; Ag -3.62 -1.37 -1.99"}, "other site 1": {"energy_over_the_lowest_site_eV": 0.015, "place": "an hcp hollow (above an atom of the second layer)", "nearest_neighbours_A": "1 Ag at 2.74, 2 Ag at 2.75", "height_over_the_clean_slab's_outermost_atom_A": 2.05, "most_displaced_atom_of_the_slab": "Ag, by 0.11 Å", "adatom's_Bader_charge_e": 0.23, "adatom's_Hirshfeld_moment_muB": 4.33, "cell's_moment_muB": 5.03, "change_in_the_work_function_eV": -0.2, "atoms_around_the_adatom_A": "W 0.00 0.00 0.00; Ag 1.57 0.91 -2.06; Ag -0.01 -1.82 -2.06; Ag -1.58 0.90 -2.06; Ag 2.94 -1.70 -2.02; Ag -0.01 3.40 -2.02; Ag -2.96 -1.71 -2.02"}}, "clean_surface": {"work_function_eV": {"r²SCAN+rVV10": 4.41, "PBEsol": 4.49, "RPBE": 4.13}, "top_layer's_d_band_centre_from_the_Fermi_level_eV": {"r²SCAN+rVV10": {"Ag": -4.35}}}, "free_atom": {"moment_muB": {"r²SCAN+rVV10": 6.0, "PBEsol": 6.0, "RPBE": 6.0}, "note": "Each is that method's lowest state, while the real atom has 4 unpaired electrons (by ASE's table)."}, "run_times": ["r²SCAN+rVV10 relaxation of a bulk metal in the DFT code (1 atoms): 8 s on 8 vCPUs (AMD EPYC).", "r²SCAN+rVV10 relaxation of a clean slab (64 atoms): 330 s on 16 vCPUs (AMD EPYC).", "search for sites and paths on the learned potential PET-MAD-S v1.6.0 (65 atoms): 260 s on 8 vCPUs (AMD EPYC).", "r²SCAN+rVV10 single points that steer the search in the DFT code, 6 runs (65 atoms): 187 to 306 s each on 16 vCPUs (AMD EPYC, AMD EPYC 9755, Intel Xeon).", "search for sites and paths on the learned potential PET-OMat-S v1.0.0, corrected to the DFT points so far, 5 runs (65 atoms): 146 to 186 s each on 8 vCPUs (AMD EPYC).", "r²SCAN+rVV10 points that settle a minimum, and its search for lower states, in the DFT code, 2 runs (65 atoms): 437 to 595 s each on 16 vCPUs (AMD EPYC, Intel Xeon).", "r²SCAN+rVV10 points that settle a saddle, and its search for lower states, in the DFT code, 2 runs (65 atoms): 511 to 986 s each on 16 vCPUs (Intel Xeon).", "r²SCAN+rVV10 single point of a clean slab, with the search for lower states, in the DFT code (64 atoms): 1,107 s on 16 vCPUs (Intel Xeon).", "r²SCAN+rVV10 states of a free atom in the DFT code (1 atoms): 31 s on 8 vCPUs (AMD EPYC).", "r²SCAN+rVV10 single points for the adatom's vibrations in the DFT code, 2 runs (65 atoms): 697 to 1,548 s each on 16 vCPUs (Intel Xeon).", "PBEsol relaxation of a bulk metal in the DFT code (1 atoms): 8 s on 8 vCPUs (AMD EPYC).", "PBEsol relaxation of a clean slab, 2 runs (64 atoms): 21 to 232 s each on 16 vCPUs (AMD EPYC).", "PBEsol single point of a clean slab, with the search for lower states, in the DFT code (64 atoms): 393 s on 16 vCPUs (Intel Xeon).", "PBEsol states of a free atom in the DFT code (1 atoms): 13 s on 8 vCPUs (AMD EPYC).", "PBEsol points that settle a minimum, and its search for lower states, in the DFT code, 2 runs (65 atoms): 270 to 286 s each on 16 vCPUs (AMD EPYC, Intel Xeon).", "PBEsol points that settle a saddle, and its search for lower states, in the DFT code (65 atoms): 406 s on 16 vCPUs (AMD EPYC).", "RPBE relaxation of a bulk metal in the DFT code (1 atoms): 8 s on 8 vCPUs (AMD EPYC).", "RPBE relaxation of a clean slab, 2 runs (64 atoms): 19 to 637 s each on 16 vCPUs (AMD EPYC, Intel Xeon).", "RPBE single point of a clean slab, with the search for lower states, in the DFT code (64 atoms): 309 s on 16 vCPUs (Intel Xeon).", "RPBE states of a free atom in the DFT code (1 atoms): 13 s on 8 vCPUs (AMD EPYC).", "RPBE points that settle a minimum, and its search for lower states, in the DFT code, 2 runs (65 atoms): 390 to 1,460 s each on 16 vCPUs (Intel Xeon).", "RPBE points that settle a saddle, and its search for lower states, in the DFT code (65 atoms): 572 s on 16 vCPUs (Intel Xeon)."]}